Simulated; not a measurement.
{"formula": "ErSi", "space_group": "Cmcm", "property": "relaxed structure and ground state", "method": {"name": "PBE", "program": "VASP 6.6.1", "in_general": "The crystal is relaxed with density functional theory in VASP, a plane-wave PAW code, using PBE, a GGA functional, with spin. DFT starts from a learned potential's guess (PET-MAD or PET-OMat) where that lies near the starting structure, and from the starting structure too where the guess goes far. A few collinear magnetic orders are tried wherever a moment survives, and the relaxation keeps the starting symmetry unless such an order lowers it. All this is at 0 K, for perfectly ordered crystals, without zero-point energy, spin–orbit coupling, a Hubbard U or long-range dispersion forces. VASP gives the energies, forces and stresses, and our own optimiser moves the atoms and the cell, with the stress corrected for the finite cutoff.", "caveats": ["Holding 4f in the core can leave false steps in formation energy against La and Lu, which keep it in the valence. We haven't measured them in PBE. A frozen 4f shell overstates the lanthanides' contraction. In our r²SCAN tests against measured cells, insulators' volumes were typically 2% too large with Pr or Nd and 1 to 2% too small with Dy to Tm, against 0.5% too large with Y, La or Lu.", "Our PAW files hold the 4f electrons of Er in the core, as those of a trivalent ion, so its 4f moments and levels are left out unless a method treats that shell by name."]}, "notes": ["Er is calculated as trivalent, with its 4f electrons held in the core, so their moment and levels are left out.", "Holding 4f in the core can leave false steps in formation energy against La and Lu, which keep it in the valence. We haven't measured them in PBE. A frozen 4f shell overstates the lanthanides' contraction. In our r²SCAN tests against measured cells, insulators' volumes were typically 2% too large with Pr or Nd and 1 to 2% too small with Dy to Tm, against 0.5% too large with Y, La or Lu."], "structure": {"cell": {"a": 4.23, "b": 10.439, "c": 3.803}, "sites": [["Er", "4c", 0, 0.1405, 0.25], ["Si", "4c", 0, 0.4227, 0.25]], "relaxed_in": "PBE", "starting_structure": "a measured one from the Crystallography Open Database", "before_relaxation": {"space_group": "Cmcm", "cell": {"a": 4.195, "b": 10.353, "c": 3.779}, "sites": [["Er", "4c", 0, 0.142, 0.25], ["Si", "4c", 0, 0.413, 0.25]]}}, "values": {"volume_Å3_per_atom": 20.99, "density_g_per_cm3": 7.73, "formation_energy_eV_per_atom": -0.825, "band_gap_eV": 0.0, "magnetic_order_without_4f_moments": "none"}, "measured": ["Measured at an unlisted temperature: a = 4.195 Å, b = 10.353 Å and c = 3.779 Å (Thuéry et al., Journal of Magnetism and Magnetic Materials 109, 197, 1992; COD 1528129). The relaxed volume is 2.3% larger. In the measured cell, the relaxed fractional coordinates put every atom within 0.10 Å of its measured place."], "notes_on_the_results": {"notes": ["Relaxed ErSi: space group Cmcm, 4 atoms in the primitive cell, 20.99 Å³ per atom, 7.73 g/cm³", "Neighbours: Er has 7 Si (4 at 2.92, 1 at 2.95 and 2 at 3.11 Å) and 6 Er (2 at 3.50 and 4 at 3.65 Å). Si has 2 Si at 2.49 Å (99° apart) and 7 Er (4 at 2.92, 1 at 2.95 and 2 at 3.11 Å).", "Formation energy: −0.825 eV per atom, from hcp Er (space group P6_3/mmc) and Si (space group Fd-3m).", "Magnetism: no moments. No lower state came from starting with parallel spins. Er's 4f moment is left out, since its 4f electrons are held in the core.", "Band gap (PBE): none, so it is a metal. The density of states at the Fermi level, averaged over about 0.1 eV, is 0.50 per eV per atom."]}, "run_times": {"this_calculation": ["VASP, PBE single point, 3 runs (4 atoms, light settings): from 7 s (270 k-points) to 17 s (270 k-points, spin-polarised) on 16 vCPUs, summing to 35 s.", "The learned potential PET-OMat, finite-difference Hessian to precondition DFT's relaxation, 2 runs (4 atoms): 10 s each on 4 vCPUs (AMD EPYC).", "VASP, PBE relaxation, 2 runs (4 atoms, 2 steps): 15 s (216 k-points) and 42 s (1,408 k-points) on 16 vCPUs.", "VASP, PBE single point with band energies (4 atoms, 576 k-points, bands at 220 k-points): 24 s on 16 vCPUs (AMD EPYC).", "Together these used 32 vCPU-minutes."]}}